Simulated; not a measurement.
{"defect": "interstitial O", "place": "3.9 Å into the 4H-SiC from interface 1, 4H-SiC(1-100) under SiO₂", "stack": "SiO₂ on 4H-SiC(1-100)", "series": ["interstitial O in a stack of SiO₂ on 4H-SiC(1-100), by its depth at interface 1, 4H-SiC(1-100) under SiO₂"], "model": "The clean cell has 265 atoms and is 12.3 × 10.1 Å in the plane. It repeats 13 Å of 4H-SiC and 12 Å of amorphous SiO₂, with no vacuum. In the plane the 4H-SiC has r²SCAN's lattice constant (a = 3.078 Å). The film is one small, fully bonded network of about 2.2 g/cm³, which stands in for the glass. Interface 1 has seven Si–O, four C–Si and three C–O bonds to the film. Interface 2 has seven Si–O, five C–Si and two C–O bonds to the film. The cell is one of 48 networks that were annealed by switching bonds under a model of springs, with four H atoms on chosen sorts of site. The learned potential PET-MAD relaxed the lowest, and r²SCAN chose among eight for a low energy, a clean gap, a small field in the channel and a usual density. The cell was aged until 47 anneals and pushes with PET-MAD proposed nothing that r²SCAN put 0.01 eV lower. r²SCAN then relaxed its atoms and its period. A real interface has many local structures, and this is only one.", "method": "Plane-wave PAW DFT in our DFT code, with waves that fade out about a cutoff of 510 eV and end at 561, the one k-point (¼, ¼, ¼) and 0.01 eV of Gaussian smearing. The meta-GGA r²SCAN and the screened hybrid HSE06 each relaxed all the atoms, at a fixed lattice. The learned potential PET-MAD, which knows no charge, relaxed 70 starts near this site and proposed 32 forms. Rough neutral single points, and then the relaxed states' orbitals, suggested which charges could be stable with the Fermi level between about -0.2 and 3.4 eV on HSE06's scale below. No charge past ±4 was tried, nor past ±2 in a cell that differs from the clean one only by an O atom or an added H. r²SCAN relaxed the likeliest forms, and some that were built by rule, with the charge +2, +1, 0, −1 or −2. In each charge that it held, it also relaxed any new form among the lowest two that another learned potential found from those forms and 32 or more distortions. That search had two rounds, whose starts and forms are counted together, repeats included. The second had more and other distortions, and handed up to twice as many forms to r²SCAN. HSE06 relaxed the lowest of them and further starts, with the charge +2, +1, 0, −1 or −2. Each charge's lowest state was then solved again, in every functional, with a free spin and a search for lower electronic states. A charge counts only if it stays at the defect. Its periodic images are removed by this study's own solution of Komsa and Pasquarello's model, with a Gaussian charge and a fitted dipole between layers of calculated permittivity, lined up at the far atoms. As a check, HSE06 relaxed each state again in a cell of twice the area, without that search. A layer's band edges are calculated apart, in the same functional on a k-mesh, and lined up by the potential at its inner atoms. They are the bulk material's, and lack a thin layer's confinement, though a monolayer's are those of the lone sheet. A crystal's have r²SCAN's shift from spin–orbit coupling, which nothing else has, and a glass's lie in the tails of its bands. No energy has vibrations or temperature.", "known_errors": "Against 10 measured levels of dangling bonds at Si and SiC under SiO₂, HSE06 was 0.58 eV off on average (28% of the gap). That failed our check, as it did no better between like cases than predicting no change. On Si its +1/0 levels were on average 0.31 eV too low (28%), and its 0/−1 levels 0.13 eV too high (12%). On SiC those of a C adatom over a second-layer C, which may not be the measured centre, were 2.01 eV too high (62%). On the hollow site, which was tried afterwards, its +1/0 level was 0.43 eV too low (13%), and its 0/−1 level 0.92 eV too high (28%). Against 46 measured levels of main-group defects in bulk crystals, placed in the middle of such stacks' channels, HSE06 gave a value for 43, and was 0.13 eV off on average (7% of the gap). That missed our marks, but beat predicting no change between like cases. Against 24 measured levels of transition metals placed likewise, HSE06 was 0.18 eV off on average (13% of the gap). That passed our check. Against 9 measured levels in insulators, which are less surely assigned, HSE06 gave a value for 7, and was 0.54 eV off on average (8% of the insulator's calculated gap), mostly too low. That missed our marks, but beat predicting no change between like cases. Against 36 measured valence offsets at insulators, HSE06 was 0.73 eV off on average (36% of their size), mostly too low. That missed our marks, but beat predicting no change between like cases. HSE06's isotropic hyperfine couplings were a median of 22% from 9 measured ones. That missed our marks, but beat predicting no change between like cases. A 4×4 k-mesh moved r²SCAN's formation energies of seven defects by up to 0.03 eV (about 1%) in a stack on Si that is 12 Å wide, and a Si vacancy's by 0.18 eV (about 5%) in one of 11 Å. The search for forms had one round unless the method says two, and it can miss a lower one, above all in a glass. After one round, a harder search put some charge over 0.1 eV lower in r²SCAN in 18 of 70 random defects, by 0.55 eV on average (19% of those formation energies) and up to 1.3. After two, a third round did so in 8 of 50 others, by 0.47 eV on average (23% of those formation energies) and up to 1.0. A state with fewer than two unpaired electrons had our DFT code's light search for lower electronic states, and its standard one lowered none of 180 such states. In 139 defects, VASP's r²SCAN levels on the same structures differed by 0.02 eV on average (0.8% of the first layer's HSE06 gap).", "notes": ["In r²SCAN the search found a lower electronic state for charge +2, whose energy is given without a relaxation of its own.", "In a cell of twice the area, charge −1 didn't stay at the defect or gave no result, so it may be bound only by the small cell.", "In charge −1 it lies 6.1 Å into the 4H-SiC from interface 2, 4H-SiC(1-100) under SiO₂.", "In charge −2 it lies 5.5 Å into the 4H-SiC from interface 1, 4H-SiC(1-100) under SiO₂.", "At a level outside the gap of 4H-SiC, one of the two charges would in time give its carrier to those bands. It stays at the defect here, since this thin cell's gap is wider or its own atoms hold it."], "conventions": "Edges, levels and orbitals count from each functional's own valence edge of 4H-SiC, where that layer comes nearest to the defect. A formation energy has the Fermi level there, and exchanges atoms with O₂ molecules. Atoms keep their numbers in the clean stack. The near atoms' places count from the defect's centre, with z across the layers. Each is at its periodic image nearest that, so a bond may cross the cell's edge. An IAO charge is an atom's charge in our DFT code's intrinsic atomic orbitals. A distortion includes any shift of whole layers against each other, which so small a cell can exaggerate.", "band_edges_eV": {"HSE06": {"4H-SiC": {"valence": 0.0, "conduction": 3.13}, "amorphous SiO₂": {"valence": -2.15, "conduction": 5.32}}, "HISS": {"4H-SiC": {"valence": 0.0, "conduction": 3.67}, "amorphous SiO₂": {"valence": -2.49, "conduction": 6.05}}, "TASK": {"4H-SiC": {"valence": 0.0, "conduction": 2.96}, "amorphous SiO₂": {"valence": -1.96, "conduction": 6.53}}, "r²SCAN": {"4H-SiC": {"valence": 0.0, "conduction": 2.6}, "amorphous SiO₂": {"valence": -1.73, "conduction": 4.63}}, "G₀W₀ from HSE06, in the bulk crystal, on HSE06's scale, with no like correction to the defect's levels": {"known_error": "G₀W₀'s edges aren't shown to be better than the hybrids'. It has no vertex terms or vibrations, its gap of Si is 1.41 eV, or 26% over the 1.12 measured at room temperature, and a start from r²SCAN made seven crystals' gaps 6 to 15% narrower.", "4H-SiC": {"valence": -0.68, "conduction": 3.01}}}, "lowest held charges as the Fermi level rises through the gap of 4H-SiC": {"HSE06": ["+1", "0", "−2"], "HISS": ["+1", "0", "−2"], "TASK": ["+1", "0", "−2"], "r²SCAN": ["+1", "0", "−2"]}, "charge_transition_levels": [{"charges": "+1/0", "eV": {"HSE06": 0.4, "HISS": 0.8, "TASK": 0.11, "r²SCAN": 0.11}, "against 4H-SiC": {"in the gap": ["HSE06", "HISS", "TASK", "r²SCAN"]}, "in_HSE06": {"both_charges_can_be_the_lowest": true, "mass_weighted_distortion_angstrom_root_u": 6.5, "note": "The two charges differ in their bonds, so the distortion and any relaxation energy include that rebonding, which may have a barrier.", "from the edges of 4H-SiC, eV": {"over_valence": 0.4, "under_conduction": 2.73}, "from the edges of amorphous SiO₂, eV": {"over_valence": 2.56, "under_conduction": 4.92}, "at the fixed atoms of charge +1": {"vertical_level_eV": 2.16, "relaxation_energy_eV": 1.75}, "eV in a cell of twice the area": 0.38}}, {"charges": "0/−1", "eV": {"HSE06": 3.71, "HISS": 4.23, "TASK": 3.62, "r²SCAN": 3.22}, "against 4H-SiC": {"over the conduction edge": ["HSE06", "HISS", "TASK", "r²SCAN"]}, "in_HSE06": {"both_charges_can_be_the_lowest": false, "note": "The two charges differ in their bonds, so the distortion and any relaxation energy include that rebonding, which may have a barrier.", "from the edges of 4H-SiC, eV": {"over_valence": 3.71, "under_conduction": -0.58}, "from the edges of amorphous SiO₂, eV": {"over_valence": 5.87, "under_conduction": 1.61}, "at the fixed atoms of charge −1": {"vertical_level_eV": 3.24, "relaxation_energy_eV": 0.47}}}, {"charges": "0/−2", "eV": {"HSE06": 2.71, "HISS": 3.14, "TASK": 2.33, "r²SCAN": 2.24}, "against 4H-SiC": {"in the gap": ["HSE06", "HISS", "TASK", "r²SCAN"]}, "in_HSE06": {"both_charges_can_be_the_lowest": true, "mass_weighted_distortion_angstrom_root_u": 8.4, "note": "The two charges differ in their bonds, so the distortion and any relaxation energy include that rebonding, which may have a barrier.", "from the edges of 4H-SiC, eV": {"over_valence": 2.71, "under_conduction": 0.42}, "from the edges of amorphous SiO₂, eV": {"over_valence": 4.87, "under_conduction": 2.6}, "eV in a cell of twice the area": 2.75}}, {"charges": "−1/−2", "eV": {"HSE06": 1.72, "HISS": 2.05, "TASK": 1.05, "r²SCAN": 1.26}, "against 4H-SiC": {"in the gap": ["HSE06", "HISS", "TASK", "r²SCAN"]}, "in_HSE06": {"both_charges_can_be_the_lowest": false, "note": "The two charges differ in their bonds, so the distortion and any relaxation energy include that rebonding, which may have a barrier.", "from the edges of 4H-SiC, eV": {"over_valence": 1.72, "under_conduction": 1.42}, "from the edges of amorphous SiO₂, eV": {"over_valence": 3.87, "under_conduction": 3.6}, "at the fixed atoms of charge −2": {"vertical_level_eV": 0.69, "relaxation_energy_eV": 1.03}}}], "U = E(q+1) + E(q−1) − 2E(q), in eV, by q": {"+1": {"r²SCAN": 0.84}, "0": {"HSE06": 3.31, "HISS": 3.43, "TASK": 3.51, "r²SCAN": 3.11}, "−1": {"HSE06": -1.99, "HISS": -2.18, "TASK": -2.56, "r²SCAN": -1.96}}, "charge_states": [{"charge": "+1", "formation_energy_eV": {"HSE06": 0.46, "HISS": -0.11, "r²SCAN": 0.71}, "in_HSE06": {"net_spin_moment_mu_B": 1, "atoms": [{"atom": "O266", "bonds_angstrom": {"C108": 1.387, "Si99": 1.753, "Si106": 1.764}, "bond_angles_degrees": [108.2, 109.4, 141.9], "iao_charge": -0.56}, {"atom": "C108", "bonds_angstrom": {"O266": 1.387, "Si100": 1.823, "Si131": 1.84}, "bond_angles_degrees": [112.1, 113.9, 134.0], "iao_charge": -0.45, "iao_charge_in_the_clean_stack": -1.05}, {"atom": "Si99", "bonds_angstrom": {"O266": 1.753, "C76": 1.832, "C107": 1.835, "C101": 1.879}, "bond_angles_degrees": [95.2, 97.5, 112.8, 113.5, 117.5, 118.3], "iao_charge": 1.23, "iao_charge_in_the_clean_stack": 1.05}, {"atom": "Si106", "bonds_angstrom": {"O266": 1.764, "C93": 1.805, "C124": 1.813, "C127": 1.849}, "bond_angles_degrees": [94.3, 99.3, 114.1, 114.3, 114.9, 117.3], "iao_charge": 1.26, "iao_charge_in_the_clean_stack": 1.08}], "new_bonds_angstrom": {"Si99–O266": 1.75, "Si106–O266": 1.76, "C108–O266": 1.39}, "broken_bonds_angstrom": {"Si99–C108": 2.57, "Si106–C108": 2.56}, "largest_move_of_a_host_atom_angstrom": {"within 5 Å": 0.6, "beyond": 0.14}, "hirshfeld_spins": {"C108": 0.54, "O266": 0.08}, "hyperfine_couplings_MHz": [{"atom": "C108", "isotope": "C-13", "isotropic": 85.0, "principal_values": [10.4, 14.5, 230.2]}, {"atom": "Si100", "isotope": "Si-29", "isotropic": 33.8, "principal_values": [32.0, 33.0, 36.4]}, {"atom": "Si131", "isotope": "Si-29", "isotropic": 31.0, "principal_values": [29.1, 30.2, 33.8]}, {"atom": "O266", "isotope": "O-17", "isotropic": -3.9, "principal_values": [-25.4, 6.2, 7.6]}], "localised_orbitals": [{"eV": 2.09, "spin": "down", "filling": 0.0, "share_on_the_near_atoms": 0.71, "largest_shares": {"C108": 0.49}}], "included_correction_for_periodic_images_eV": 0.09, "near_atoms_angstrom": {"C108": [1.01, -0.46, 0.44], "O266": [0.01, -1.23, -0.11], "Si99": [-1.19, -0.19, -0.86], "C101": [-0.93, 1.67, -0.72], "Si131": [0.74, -0.04, 2.21], "Si110": [0.64, 2.33, 0.17], "Si100": [2.3, -0.03, -0.78], "C107": [-2.6, -0.81, 0.15], "C133": [0.68, 1.82, 2.0], "C76": [-1.01, -0.8, -2.57], "C102": [2.19, 1.82, -0.76], "Si106": [0.47, -2.93, 0.03], "C143": [-0.94, -0.77, 2.72], "Si129": [-2.51, -0.13, 1.92], "C83": [2.09, -0.78, -2.49], "Si109": [-2.5, 2.34, 0.16], "Si66": [0.57, -0.14, -3.41], "C124": [-1.03, -3.4, 0.94], "C93": [0.55, -3.36, -1.72], "C127": [2.05, -3.23, 0.95]}}, "change of HSE06's formation energy in a cell of twice the area, eV": -0.02, "higher_forms_without_the_electronic_search": {"r²SCAN": [{"eV_higher": 0.25, "net_spin_moment_mu_B": 1, "new_bonds_angstrom": {"Si99–O266": 1.75, "Si100–O266": 1.77, "C108–O266": 1.4}, "broken_bonds_angstrom": {"Si99–C108": 2.63, "Si100–C108": 2.5}}, {"eV_higher": 0.36, "net_spin_moment_mu_B": 1, "new_bonds_angstrom": {"Si100–O266": 1.75, "Si106–O266": 1.76, "C108–O266": 1.4}, "broken_bonds_angstrom": {"Si100–C108": 2.54, "Si106–C108": 2.56}}, {"eV_higher": 0.4, "net_spin_moment_mu_B": 1, "new_bonds_angstrom": {"Si81–O266": 1.74, "C93–O266": 1.4, "Si106–O266": 1.73}, "broken_bonds_angstrom": {"Si81–C93": 2.55, "C93–Si106": 2.53}}, {"eV_higher": 0.44, "net_spin_moment_mu_B": 1, "new_bonds_angstrom": {"Si74–O266": 1.78, "Si91–O266": 1.72, "C93–O266": 1.39}, "broken_bonds_angstrom": {"Si74–C93": 2.46, "Si91–C93": 2.59}}, {"eV_higher": 2.08, "net_spin_moment_mu_B": 1, "new_bonds_angstrom": {"C76–C93": 1.51, "Si81–O266": 1.74, "Si91–O266": 1.68, "Si106–O266": 2.1}, "broken_bonds_angstrom": {"Si74–C76": 2.46, "Si81–C93": 2.77, "Si91–C93": 3.57}}]}}, {"charge": "0", "formation_energy_eV": {"HSE06": 0.86, "HISS": 0.69, "r²SCAN": 0.82}, "in_HSE06": {"net_spin_moment_mu_B": 0, "atoms": [{"atom": "O266", "bonds_angstrom": {"C108": 1.394, "Si99": 1.593}, "bond_angles_degrees": [138.2], "iao_charge": -0.65}, {"atom": "Si99", "bonds_angstrom": {"O266": 1.593, "C76": 1.843, "C107": 1.846, "C101": 1.874}, "bond_angles_degrees": [84.5, 104.3, 112.2, 114.8, 116.7, 119.0], "iao_charge": 1.25, "iao_charge_in_the_clean_stack": 1.05}, {"atom": "C108", "bonds_angstrom": {"O266": 1.394, "Si106": 1.867, "Si100": 1.867, "Si131": 1.894}, "bond_angles_degrees": [87.1, 92.7, 114.3, 118.0, 118.7, 119.6], "iao_charge": -0.63, "iao_charge_in_the_clean_stack": -1.05}], "new_bonds_angstrom": {"Si99–O266": 1.59, "C108–O266": 1.39}, "broken_bonds_angstrom": {"Si99–C108": 2.79}, "largest_move_of_a_host_atom_angstrom": {"within 5 Å": 0.47, "beyond": 0.18}, "included_correction_for_periodic_images_eV": 0.0, "near_atoms_angstrom": {"O266": [0.0, 0.0, 0.0], "C108": [0.96, -0.92, 0.41], "Si99": [-1.3, 0.03, -0.91], "Si131": [0.78, -0.2, 2.15], "Si110": [0.55, 2.26, 0.13], "C101": [-1.1, 1.89, -0.83], "Si100": [2.26, -0.19, -0.71], "C133": [0.69, 1.7, 1.96], "C107": [-2.6, -0.78, 0.12], "Si106": [0.64, -2.74, 0.13], "C102": [2.13, 1.7, -0.74], "C76": [-1.02, -0.76, -2.56], "C143": [-0.94, -0.8, 2.73], "Si129": [-2.49, -0.13, 1.89], "C83": [2.09, -0.78, -2.5], "Si66": [0.56, -0.12, -3.39], "Si109": [-2.56, 2.44, 0.14]}}, "change of HSE06's formation energy in a cell of twice the area, eV": -0.04, "higher_forms_without_the_electronic_search": {"HSE06": [{"eV_higher": 0.13, "net_spin_moment_mu_B": 0, "new_bonds_angstrom": {"Si66–O266": 1.59, "C76–O266": 1.4}, "broken_bonds_angstrom": {"Si66–C76": 2.8}}], "r²SCAN": [{"eV_higher": 0.1, "net_spin_moment_mu_B": 0, "new_bonds_angstrom": {"C76–O266": 1.4, "Si99–O266": 1.58}, "broken_bonds_angstrom": {"C76–Si99": 2.82}}, {"eV_higher": 0.13, "net_spin_moment_mu_B": 0, "new_bonds_angstrom": {"C76–O266": 1.41, "Si99–O266": 1.59}, "broken_bonds_angstrom": {"C76–Si99": 2.83}}, {"eV_higher": 0.33, "net_spin_moment_mu_B": 0, "new_bonds_angstrom": {"Si99–O266": 1.92, "Si106–O266": 1.61, "C108–O266": 1.42}, "broken_bonds_angstrom": {"Si106–C108": 2.79}}, {"eV_higher": 0.38, "net_spin_moment_mu_B": 0, "new_bonds_angstrom": {"Si91–O266": 1.59, "C93–O266": 1.41, "Si106–O266": 1.97}, "broken_bonds_angstrom": {"Si91–C93": 2.79}}, {"eV_higher": 0.43, "net_spin_moment_mu_B": 0, "new_bonds_angstrom": {"Si66–O266": 2.05, "C83–O266": 1.41, "Si100–O266": 1.59}, "broken_bonds_angstrom": {"C83–Si100": 2.8}}, {"eV_higher": 0.81, "net_spin_moment_mu_B": 0, "new_bonds_angstrom": {"Si81–O266": 1.95, "C93–O266": 1.42, "Si106–O266": 1.59}, "broken_bonds_angstrom": {"C93–Si106": 2.75}}]}}, {"charge": "−1", "formation_energy_eV": {"HSE06": 4.57, "HISS": 4.93, "r²SCAN": 4.04}, "in_HSE06": {"net_spin_moment_mu_B": 1, "atoms": [{"atom": "O266", "bonds_angstrom": {"C76": 1.401, "Si66": 1.627}, "bond_angles_degrees": [139.2], "iao_charge": -0.67}, {"atom": "Si66", "bonds_angstrom": {"O266": 1.627, "C83": 1.846, "C47": 1.85, "C68": 1.888}, "bond_angles_degrees": [82.1, 103.6, 104.6, 117.0, 119.3, 119.5], "iao_charge": 1.09, "iao_charge_in_the_clean_stack": 1.05}, {"atom": "C76", "bonds_angstrom": {"O266": 1.401, "Si74": 1.858, "Si65": 1.861, "Si99": 1.863}, "bond_angles_degrees": [87.0, 93.7, 115.6, 116.6, 117.5, 120.8], "iao_charge": -0.64, "iao_charge_in_the_clean_stack": -1.05}], "new_bonds_angstrom": {"Si66–O266": 1.63, "C76–O266": 1.4}, "broken_bonds_angstrom": {"Si66–C76": 2.84}, "largest_move_of_a_host_atom_angstrom": {"within 5 Å": 0.53, "beyond": 0.07}, "hirshfeld_spins": {"Si66": 0.15, "Si69": 0.07, "Si37": 0.06, "C83": 0.03}, "hyperfine_couplings_MHz": [{"atom": "Si66", "isotope": "Si-29", "isotropic": -82.8, "principal_values": [-118.5, -64.9, -64.8]}, {"atom": "C83", "isotope": "C-13", "isotropic": 36.7, "principal_values": [35.6, 35.9, 38.7]}, {"atom": "O266", "isotope": "O-17", "isotropic": -35.6, "principal_values": [-37.1, -34.8, -34.7]}, {"atom": "C68", "isotope": "C-13", "isotropic": 29.3, "principal_values": [26.9, 27.2, 33.7]}], "localised_orbitals": [{"eV": 3.39, "spin": "up", "filling": 1.0, "share_on_the_near_atoms": 0.38, "largest_shares": {"Si66": 0.15, "Si69": 0.06, "Si37": 0.05, "C83": 0.04}}], "included_correction_for_periodic_images_eV": 0.08, "near_atoms_angstrom": {"C108": [0.55, -0.78, 0.17], "Si99": [-1.08, -0.19, -0.58], "Si131": [0.61, -0.16, 1.98], "C101": [-0.98, 1.71, -0.72], "Si100": [2.08, -0.14, -0.78], "Si110": [0.59, 2.35, 0.13], "C133": [0.63, 1.74, 1.93], "Si106": [0.56, -2.67, 0.07], "C107": [-2.62, -0.81, 0.25], "C76": [-1.3, -0.9, -2.29], "C102": [2.12, 1.76, -0.77], "O266": [-0.44, 0.03, -2.89], "C143": [-1.01, -0.79, 2.76], "Si129": [-2.59, -0.15, 1.97], "C83": [2.16, -0.79, -2.52], "Si109": [-2.52, 2.36, 0.16], "Si66": [0.99, 0.06, -3.67], "Si74": [-1.02, -2.73, -2.49], "C68": [0.73, 1.93, -3.51], "Si65": [-2.66, -0.17, -3.33], "C47": [0.63, -0.77, -5.28]}}, "higher_forms_without_the_electronic_search": {"HSE06": [{"eV_higher": 0.09, "net_spin_moment_mu_B": 1, "new_bonds_angstrom": {"Si91–O266": 1.62, "C93–O266": 1.4, "Si106–O266": 1.99}, "broken_bonds_angstrom": {"Si91–C93": 2.83}}], "r²SCAN": [{"eV_higher": 0.08, "net_spin_moment_mu_B": 1, "new_bonds_angstrom": {"Si91–O266": 1.63, "C93–O266": 1.41, "Si106–O266": 1.98}, "broken_bonds_angstrom": {"Si91–C93": 2.84}}, {"eV_higher": 0.14, "net_spin_moment_mu_B": 1, "new_bonds_angstrom": {"Si81–O266": 2.0, "Si91–O266": 1.63, "C93–O266": 1.41}, "broken_bonds_angstrom": {"Si91–C93": 2.84}}, {"eV_higher": 0.31, "net_spin_moment_mu_B": 1, "new_bonds_angstrom": {"Si66–O266": 1.74, "Si99–O266": 1.72, "Si100–O266": 1.84}}]}}, {"charge": "−2", "formation_energy_eV": {"HSE06": 6.29, "HISS": 6.98, "r²SCAN": 5.3}, "in_HSE06": {"net_spin_moment_mu_B": 0, "atoms": [{"atom": "O266", "bonds_angstrom": {"Si100": 1.717, "Si99": 1.721, "Si66": 1.725}, "bond_angles_degrees": [111.6, 112.7, 113.3], "iao_charge": -0.97}], "new_bonds_angstrom": {"Si66–O266": 1.72, "Si99–O266": 1.72, "Si100–O266": 1.72}, "largest_move_of_a_host_atom_angstrom": {"within 5 Å": 0.19, "beyond": 0.06}, "localised_orbitals": [{"eV": 0.86, "spin": "both", "filling": 1.0, "share_on_the_near_atoms": 0.7, "largest_shares": {"O266": 0.24, "C76": 0.08, "C83": 0.07, "C102": 0.06}}], "included_correction_for_periodic_images_eV": 0.34, "near_atoms_angstrom": {"C108": [0.6, -0.86, 0.33], "Si99": [-0.85, -0.12, -0.77], "O266": [0.57, 0.35, -1.62], "Si131": [0.63, -0.17, 2.03], "Si100": [2.01, -0.13, -0.81], "C101": [-1.02, 1.81, -0.68], "Si110": [0.61, 2.36, 0.14], "C107": [-2.52, -0.77, 0.15], "C133": [0.65, 1.74, 1.95], "Si106": [0.58, -2.68, 0.11], "C102": [2.19, 1.8, -0.71], "C76": [-1.09, -0.87, -2.57], "C143": [-1.01, -0.78, 2.78], "Si129": [-2.53, -0.13, 1.9], "Si66": [0.57, -0.13, -3.27], "Si109": [-2.53, 2.4, 0.18], "C83": [2.23, -0.87, -2.6]}}, "change of HSE06's formation energy in a cell of twice the area, eV": 0.02}], "to_add_to_HSE06's_formation_energies_eV": {"with O from amorphous SiO₂ that is in equilibrium with the element Si": 4.29}, "HSE06's levels beyond that range, without the electronic search, eV": {"+2/+1": -0.41}, "agreement_of_the_functionals": {"formation_energies_of_one_sign": "3 of 4"}, "run_times": ["r²SCAN relaxation in our DFT code (265 atoms): 40 s on 16 vCPUs (AMD EPYC).", "search of the defect's forms with the learned potential PET-MAD, 2 runs (266 atoms): 390 to 657 s each on 16 vCPUs (AMD EPYC).", "r²SCAN single point with a search for lower states in our DFT code (265 atoms): 95 s on 16 vCPUs (AMD EPYC).", "r²SCAN rough single points on the proposed forms in our DFT code, 7 runs (266 atoms): 86 to 116 s each on 16 vCPUs (AMD EPYC 9755, Intel Xeon 6975P-C).", "r²SCAN relaxation in our DFT code, 34 runs (265 to 266 atoms): 9 to 18 s each on one H100.", "relaxations with a learned potential, and not DFT, 10 runs (266 atoms): 8 to 25 s each on one shared H100.", "r²SCAN single point with a search for lower states in our DFT code, 8 runs (266 atoms): 11 to 28 s each on one H100.", "HSE06 relaxation in our DFT code (265 atoms): 244 s on 16 vCPUs (AMD EPYC).", "HSE06 single point with a search for lower states in our DFT code (265 atoms): 29 s on one H200.", "HSE06 relaxation in our DFT code, 13 runs (266 to 531 atoms): 13 to 63 s each on one H100.", "HSE06 single point with a search for lower states in our DFT code, 7 runs (266 atoms): 28 to 39 s each on one H100.", "HISS single point with a search for lower states in our DFT code, 5 runs (265 to 266 atoms): 43 to 60 s each on one H100.", "TASK single point with a search for lower states in our DFT code, 4 runs (266 atoms): 11 to 13 s each on one H100.", "TASK single point with a search for lower states in our DFT code (265 atoms): 78 s on 16 vCPUs (AMD EPYC)."]}